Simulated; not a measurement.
{"formula": "La3NiPt3", "space_group": "Imm2", "property": "relaxed structure and formation energy", "method": {"name": "r²SCAN", "program": "our DFT code", "known_error": "On alloys and other crystals with few anions or none in our tests, it missed measured formation enthalpies by 0.05 eV per atom and volumes by 1.5% on average. Its competing phases and elements may have used any of our builds. Put on one zero, their energies agreed within 0.13 meV per atom in nine of ten, but about one magnetic run in fifty ended in another state."}, "notes": ["A learned potential took the relaxation's first steps, and DFT finished it. No distortion of lower symmetry was looked for, except any that an order of spins or orbitals brings, so the crystal may be unstable against one.", "The values with spin–orbit coupling rest on a further run, with no atom moved. All the others leave it out. In our tests on six compounds, our DFT code and VASP differed by 0.01 eV per atom on average in the coupling's effect on the formation energy.", "The hull is built from a list of measured and predicted phases of these elements, in the same method. Most of those were relaxed by a learned potential and then loosely by DFT, which in a few left the potential's cell as it was.", "In our tests the cohesive energies of 22 transition metals missed by 0.4 eV per atom on average, and a compound carries its elements' errors in proportion.", "The states at the Fermi level are averaged over about 0.1 eV.", "A label such as La1 counts that element's sites, in the structure's order.", "The formation energy is relative to double hcp La, ferromagnetic fcc Ni and fcc Pt.", "Our list of phases has no other structure of this formula, so none was compared."], "values": {"formation_energy_eV_per_atom": -1.03, "energy_above_hull_meV_per_atom": 66, "cohesive_energy_eV_per_atom": 5.81, "band_gap_eV": 0.0, "states_at_fermi_level_per_eV_per_atom": 0.74, "unenhanced_sommerfeld_coefficient_mJ_per_K2_per_mol_of_atoms": 1.75, "density_g_per_cm3": 10.68, "volume_Å3_per_atom": 23.57, "magnetic_order": "none", "formation_energy_with_spin_orbit_eV_per_atom": -1.003, "band_gap_with_spin_orbit_eV": 0.0, "states_at_fermi_level_with_spin_orbit_per_eV_per_atom": 0.73, "dimensions_of_bonding": 3, "is_polar": true, "nearest_neighbours_Å": {"Ni–Pt": 2.42, "Pt–Pt": 2.84, "La–Ni": 2.88, "La–Pt": 3.02}, "neighbours": {"La1": "2 Ni at 2.88 Å, 5 Pt (1 at 3.04 and 4 at 3.05 Å) and 8 La (4 at 3.91, 2 at 4.02 and 2 at 4.09 Å)", "La2": "7 Pt (4 at 3.02, 2 at 3.10 and 1 at 3.23 Å) and 8 La (4 at 3.91, 2 at 4.03 and 2 at 4.09 Å)", "La3": "8 Pt (4 at 3.16, 2 at 3.39 and 2 at 3.55 Å), 4 Ni at 3.27 Å and 6 La (2 at 4.02, 2 at 4.03 and 2 at 4.09 Å)", "Ni": "3 Pt (1 at 2.42 and 2 at 2.55 Å) and 6 La (2 at 2.88 and 4 at 3.27 Å)", "Pt1": "2 Ni at 2.55 Å (116° apart) and 7 La (4 at 3.05, 1 at 3.23 and 2 at 3.39 Å)", "Pt2": "2 Pt at 2.84 Å and 7 La (4 at 3.02, 1 at 3.04 and 2 at 3.55 Å)", "Pt3": "1 Ni at 2.42 Å, 2 Pt at 2.84 Å and 6 La (2 at 3.10 and 4 at 3.16 Å)"}, "lowest_mixture_of_other_formulas": [{"formula": "LaPt", "space_group": "Cmcm", "share_of_atoms": 0.786, "formation_energy_eV_per_atom": -1.273, "structure_is_from": "the Materials Project"}, {"formula": "LaNi4Pt", "space_group": "Cmmm", "share_of_atoms": 0.214, "formation_energy_eV_per_atom": -0.446, "structure_is_from": "the Materials Project"}], "energy_above_that_mixture_meV_per_atom": 66}, "structure": {"cell": {"a": 4.086, "b": 4.326, "c": 18.67}, "sites": [["La", "2a", 0, 0, 0], ["La", "2a", 0, 0, 0.3638], ["La", "2b", 0, 0.5, 0.1817], ["Ni", "2b", 0, 0.5, 0.6089], ["Pt", "2a", 0, 0, 0.5366], ["Pt", "2a", 0, 0, 0.8371], ["Pt", "2b", 0, 0.5, 0.7386]], "relaxed_in": "r²SCAN", "before_relaxation": {"source": "a calculated one from the Alexandria database", "space_group": "Imm2", "cell": {"a": 4.078, "b": 4.369, "c": 18.722}, "sites": [["La", "2a", 0, 0, 0], ["La", "2a", 0, 0, 0.3643], ["La", "2b", 0, 0.5, 0.1816], ["Ni", "2b", 0, 0.5, 0.6093], ["Pt", "2a", 0, 0, 0.5353], ["Pt", "2a", 0, 0, 0.8377], ["Pt", "2b", 0, 0.5, 0.7402]]}}, "notes_on_the_results": {"notes": ["No lower state came from starting with parallel or opposed spins."]}, "run_times": {"relaxation_and_ground_state": ["The learned potential PET-OMat, first guess at the structure, which DFT may not use (7 atoms): 10 s on 4 vCPUs (AMD EPYC).", "Our DFT code, r²SCAN single point, 8 runs: from 12 s (7 atoms, 200 k-points, light settings) to 74 s (14 atoms, 96 k-points, spin-polarised, light settings) on 4 vCPUs (AMD EPYC), summing to 3.8 min.", "Our DFT code, r²SCAN single point, 3 runs (14 atoms, 100 k-points, spin-polarised, light settings): 21 to 27 s each on 16 vCPUs (AMD EPYC), summing to 70 s.", "Our DFT code, r²SCAN relaxation (7 atoms, 243 k-points, 6 steps): 12 s on 16 vCPUs (AMD EPYC).", "Our DFT code, r²SCAN single point with band energies (7 atoms, 320 k-points, bands at 229 k-points): 17 s on 16 vCPUs (AMD EPYC).", "Our DFT code, r²SCAN single point with density of states (7 atoms, 147 k-points, 1,176-point k-mesh for the density of states): 13 s on 16 vCPUs (AMD EPYC).", "Our DFT code, r²SCAN+SOC single point with density of states (7 atoms, 147 k-points, 1,176-point k-mesh for the density of states): 39 s on 16 vCPUs (Intel Xeon).", "Together these used 56 vCPU-minutes."]}}